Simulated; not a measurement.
{"series": "La on Si's site in different crystals, at a charge of −1, as a scatterer of heat", "what_changes": "the host, in order of its own conductivity", "about": "These values are gathered from the members' own records, and the series may have further members that aren't given here. A pair of members is compared in the methods that have both. The methods disagree on it if two put it in opposite orders, each by more than any stated margin, and it's otherwise too close to tell if one is within that margin. Signs are counted likewise. A percentage is null where the mean size is within the margin. Agreement between methods doesn't show that they're right.", "quantities": [{"quantity": "the thermal resistivity that 1e20 defects per cm³ add at 300 K, in m K/kW", "methods_and_checks": ["Each value is from VASP's force constants in that method, our T-matrix for one defect, and phono3py's Boltzmann equation, with our own sum over the three lowest branches. HSE06 and PBEsol take part of their force constants from r²SCAN, so the three aren't independent. Scattering by free carriers is left out, and for dopants that give them the measured added resistivity is typically four times r²SCAN's. For other impurities r²SCAN's is typically off by a factor of 1.6, either way. Both missed our pass mark of 1.5. Defects nearly always lower the conductivity, so the tally of signs says little here."], "members": [{"member": "β-Si3N4", "note": "In r²SCAN the guest has moved 2.2 Å off the site of the Si that it replaces, so it isn't a plain substitution, and is more like an interstitial beside a vacancy. Our conductivity of pure β-Si3N4 is 1.5 to 2 times the measured one.", "r²SCAN": 11.7, "HSE06": 11.7, "PBEsol": 13.4}, {"member": "4H-SiC", "note": "It's at 2a (0, 0, 0).", "r²SCAN": 5.85, "HSE06": 5.76, "PBEsol": 6.14}, {"member": "3C-SiC", "r²SCAN": 4.55, "HSE06": 4.52, "PBEsol": 4.79}], "agreement": {"all methods": {"on_each_member's_sign": {"agree": 3, "disagree": 0}, "on_each_pair's_order": {"agree": 3, "disagree": 0}}, "HSE06 against r²SCAN": {"on_each_member's_sign": {"agree": 3, "disagree": 0}, "on_each_pair's_order": {"agree": 3, "disagree": 0}, "mean_difference": -0.04, "mean_absolute_difference_as_percent_of_the_mean_size": 0.5, "mean_absolute_difference_in_changes_between_members_as_percent_of_their_mean_size": 1.3}, "PBEsol against r²SCAN": {"on_each_member's_sign": {"agree": 3, "disagree": 0}, "on_each_pair's_order": {"agree": 3, "disagree": 0}, "mean_difference": 0.743, "mean_absolute_difference_as_percent_of_the_mean_size": 10.1, "mean_absolute_difference_in_changes_between_members_as_percent_of_their_mean_size": 20.4}}}, {"quantity": "the fall in the conductivity, as a mean over directions, at 300 K with 1e20 defects per cm³, in per cent", "methods_and_checks": ["Each value is from VASP's force constants in that method, our T-matrix for one defect, and phono3py's Boltzmann equation, with our own sum over the three lowest branches. HSE06 and PBEsol take part of their force constants from r²SCAN, so the three aren't independent. Scattering by free carriers is left out, and for dopants that give them the measured added resistivity is typically four times r²SCAN's. For other impurities r²SCAN's is typically off by a factor of 1.6, either way. Both missed our pass mark of 1.5. Defects nearly always lower the conductivity, so the tally of signs says little here."], "members": [{"member": "β-Si3N4", "note": "In r²SCAN the guest has moved 2.2 Å off the site of the Si that it replaces, so it isn't a plain substitution, and is more like an interstitial beside a vacancy. Our conductivity of pure β-Si3N4 is 1.5 to 2 times the measured one.", "r²SCAN": 70.8, "HSE06": 70.8, "PBEsol": 68.8}, {"member": "4H-SiC", "note": "It's at 2a (0, 0, 0).", "r²SCAN": 70.7, "HSE06": 72.3, "PBEsol": 71.8}, {"member": "3C-SiC", "r²SCAN": 68.5, "HSE06": 70.0, "PBEsol": 68.9}], "agreement": {"margin": 1.0, "all methods": {"on_each_member's_sign": {"agree": 3, "disagree": 0}, "on_each_pair's_order": {"agree": 1, "disagree": 0, "too_close_to_tell": 2}}, "HSE06 against r²SCAN": {"on_each_member's_sign": {"agree": 3, "disagree": 0}, "on_each_pair's_order": {"agree": 1, "disagree": 0, "too_close_to_tell": 2}, "mean_difference": 1.03, "mean_absolute_difference_as_percent_of_the_mean_size": 1.5, "mean_absolute_difference_in_changes_between_members_as_percent_of_their_mean_size": 69.6}, "PBEsol against r²SCAN": {"on_each_member's_sign": {"agree": 3, "disagree": 0}, "on_each_pair's_order": {"agree": 1, "disagree": 0, "too_close_to_tell": 2}, "mean_difference": -0.167, "mean_absolute_difference_as_percent_of_the_mean_size": 1.7, "mean_absolute_difference_in_changes_between_members_as_percent_of_their_mean_size": 134.8}}}, {"quantity": "the guest's mean stiffness against being moved alone, as a change in per cent from that of the atom that it replaces", "methods_and_checks": ["Each value is from VASP's force constants in that method, our T-matrix for one defect, and phono3py's Boltzmann equation, with our own sum over the three lowest branches. HSE06 and PBEsol take part of their force constants from r²SCAN, so the three aren't independent. Scattering by free carriers is left out, and for dopants that give them the measured added resistivity is typically four times r²SCAN's. For other impurities r²SCAN's is typically off by a factor of 1.6, either way. Both missed our pass mark of 1.5."], "members": [{"member": "β-Si3N4", "note": "In r²SCAN the guest has moved 2.2 Å off the site of the Si that it replaces, so it isn't a plain substitution, and is more like an interstitial beside a vacancy. Our conductivity of pure β-Si3N4 is 1.5 to 2 times the measured one.", "r²SCAN": -52.0, "HSE06": -53.0, "PBEsol": -53.0}, {"member": "4H-SiC", "note": "It's at 2a (0, 0, 0).", "r²SCAN": -24.0, "HSE06": -24.0, "PBEsol": -25.0}, {"member": "3C-SiC", "r²SCAN": -24.0, "HSE06": -25.0, "PBEsol": -25.0}], "agreement": {"margin": 2.0, "all methods": {"on_each_member's_sign": {"agree": 3, "disagree": 0}, "on_each_pair's_order": {"agree": 2, "disagree": 0, "too_close_to_tell": 1}}, "HSE06 against r²SCAN": {"on_each_member's_sign": {"agree": 3, "disagree": 0}, "on_each_pair's_order": {"agree": 2, "disagree": 0, "too_close_to_tell": 1}, "mean_difference": -0.667, "mean_absolute_difference_as_percent_of_the_mean_size": 2.0, "mean_absolute_difference_in_changes_between_members_as_percent_of_their_mean_size": 3.6}, "PBEsol against r²SCAN": {"on_each_member's_sign": {"agree": 3, "disagree": 0}, "on_each_pair's_order": {"agree": 2, "disagree": 0, "too_close_to_tell": 1}, "mean_difference": -1.0, "mean_absolute_difference_as_percent_of_the_mean_size": 3.0, "mean_absolute_difference_in_changes_between_members_as_percent_of_their_mean_size": 0.0}}}]}